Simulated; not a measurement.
{"material": "amorphous In₉₄Ga₆ oxide", "family": "amorphous oxide semiconductors", "design": {"base": "In", "second": "Ga", "second_percent": 6, "third": null, "third_percent": 0, "fourth": null, "fourth_percent": 0}, "nominal_atomic_percent": {"Ga": 2.4, "In": 37.6, "O": 60.0}, "method": "One cell of this glass, which learned potentials quenched from the melt and DFT then relaxed. One cell's values scatter about the glass's. Springs kept the hot anions from pairing. So fast a quench leaves more disorder than a real glass has, and the composition may really crystallise or unmix. VASP then calculated the cells in r²SCAN+rVV10 at one k-point, without spin. A cell counts as relaxed if no force is over 0.15 eV/Å. A learned potential proposes how the ions follow a strain or a field, and directions in which it slides are pinned. That can leave one cell's modulus a fifth too high. The moduli are Voigt's averages, an upper bound. Neighbours are counted within 1.32 times the cation's usual distance to its three nearest anions, and their means are over the cations. The mean bond length averages each kind of bond's median. The formation energy is from the elements' crystals and molecules, whose runs had their own cutoff and k-meshes, with no correction. The electrons' responses are plain r²SCAN's. The spectrum is of independent electrons on a finer mesh, with the empty bands raised by HSE06's shift. Tauc's line is fitted where α is 30,000 to 200,000 per cm, and no gap is given where it ends well below the cells' lowest transitions. The index is at 633 nm, from ε∞ in a finite field, with that spectrum's dispersion.", "check_against_measurements": {"summary": "Against measurements on dense films and bulk glasses of oxides and oxynitrides, this method's mean error, and its root-mean-square error in a change, were: density 1% low and 5% (45 cases); Young's modulus 18% low and 21% (29 cases); index 1% high and 3% (34 cases); dielectric constant κ 3% low and 37% (76 cases); Tauc gap 13% low and 23% (31 cases, and 1 with no value). Over amorphous materials of all sorts, they were 1% high and 2% for 50 bond lengths, and 1% high and 13% for 53 coordination numbers. No formation energy or thermal conductivity was compared.", "properties": {"density": {"bar": "met", "least_change_taken_as_resolved": "12%"}, "Young's modulus": {"bar": "missed, with an error in a change of 21% (23% among films), against a bar of 11% and 64% for predicting no change", "least_change_taken_as_resolved": "26%"}, "refractive index": {"bar": "missed, with an error in a change of 4.1% among films, against a bar of 3.5% and 19% for predicting no change", "least_change_taken_as_resolved": "7%"}, "dielectric constant κ": {"bar": "missed, with an error in a change of 37% (45% among films), against a bar of 15% and 90% for predicting no change", "least_change_taken_as_resolved": "57%"}, "mean bond length": {"bar": "missed, with an error in a change of 2.7% among films, against a bar of 2% and 22% for predicting no change", "least_change_taken_as_resolved": "4%"}, "mean coordination number": {"bar": "missed, with an error in a change of 13% (15% among films), against a bar of 10% and 69% for predicting no change", "least_change_taken_as_resolved": "17%"}}}, "atoms_in_the_cell": {"Ga": 2, "In": 38, "O": 60}, "density_g_per_cm3": 6.745, "youngs_modulus_gpa": 111.177, "mean_coordination": 5.575, "mean_bond_length_angstrom": 2.152, "formation_energy_ev_per_atom": -1.773, "bulk_modulus_gpa": 107.883, "shear_modulus_gpa": 41.851, "failures": [], "structure_from_the_learned_potential": {"cubic_cell_side_angstrom": 11.049, "positions_angstrom": {"Ga": [[6.509, 2.649, 2.776], [4.357, 0.262, 2.239]], "In": [[9.503, 0.831, 2.969], [6.074, 0.826, 5.157], [8.719, 3.558, 4.969], [5.073, 5.672, 10.925], [5.222, 2.53, 10.576], [7.239, 5.635, 8.141], [9.642, 0.619, 9.488], [3.164, 4.553, 2.379], [5.105, 4.649, 5.481], [6.563, 10.259, 0.521], [9.217, 8.261, 8.392], [2.457, 1.129, 4.497], [1.1, 0.16, 1.058], [2.366, 6.725, 4.863], [3.605, 10.97, 10.09], [8.11, 3.926, 11.048], [2.116, 3.464, 10.425], [8.103, 9.031, 3.567], [6.186, 8.167, 5.917], [10.299, 6.418, 2.606], [3.574, 1.838, 7.455], [0.527, 9.185, 4.129], [3.158, 9.68, 6.458], [6.495, 10.394, 8.356], [1.113, 9.401, 8.999], [2.285, 7.57, 0.843], [9.943, 3.6, 8.153], [9.689, 9.022, 0.78], [9.281, 10.989, 6.506], [10.121, 6.476, 5.664], [4.424, 7.915, 8.943], [6.828, 2.522, 7.985], [0.172, 3.479, 2.272], [4.47, 8.025, 3.128], [1.163, 3.861, 5.285], [7.288, 5.93, 2.801], [1.798, 6.158, 8.193], [10.417, 6.084, 10.445]], "O": [[0.237, 7.364, 8.936], [8.687, 6.756, 7.084], [3.981, 8.169, 5.161], [0.809, 7.652, 5.845], [3.613, 3.126, 9.087], [7.866, 10.58, 9.941], [8.922, 5.075, 9.384], [4.135, 3.904, 0.648], [7.985, 3.873, 6.92], [8.986, 7.775, 10.346], [0.217, 7.308, 0.93], [6.035, 6.767, 9.445], [5.839, 6.18, 6.634], [1.566, 10.456, 5.31], [6.428, 7.456, 3.863], [10.123, 1.551, 7.616], [2.293, 9.441, 10.894], [8.532, 7.577, 2.002], [7.761, 1.82, 3.957], [8.217, 10.374, 1.844], [2.601, 0.175, 2.622], [10.507, 4.475, 6.299], [2.094, 3.009, 3.453], [5.218, 9.545, 10.05], [6.943, 2.457, 1.03], [2.606, 8.199, 7.935], [0.642, 4.524, 9.251], [2.625, 10.928, 8.251], [3.124, 6.46, 9.996], [3.905, 5.497, 4.031], [7.84, 9.273, 7.156], [10.393, 2.647, 4.057], [10.846, 10.396, 10.564], [10.62, 1.668, 1.41], [6.356, 3.961, 9.498], [5.09, 1.562, 3.338], [4.098, 0.445, 5.779], [1.528, 4.543, 1.064], [2.474, 5.246, 6.442], [10.92, 10.013, 2.283], [4.063, 6.654, 1.527], [5.287, 2.814, 6.404], [5.194, 9.672, 2.093], [7.338, 0.828, 6.88], [10.384, 9.948, 7.979], [6.797, 5.27, 0.967], [4.924, 0.71, 0.531], [9.581, 10.532, 4.561], [0.778, 5.43, 3.766], [5.089, 9.202, 7.38], [8.657, 2.442, 9.604], [8.947, 5.415, 4.036], [6.478, 4.181, 3.835], [6.613, 9.913, 4.721], [9.786, 4.774, 1.169], [2.204, 8.026, 3.022], [2.203, 1.392, 10.852], [1.984, 2.242, 6.198], [9.889, 7.922, 4.133], [5.35, 1.124, 8.844]]}}, "structure_relaxed_by_dft": {"cubic_cell_side_angstrom": 11.038, "positions_angstrom": {"Ga": [[6.489, 2.651, 2.779], [4.352, 0.251, 2.243]], "In": [[9.487, 0.832, 2.95], [6.069, 0.825, 5.159], [8.718, 3.546, 4.972], [5.077, 5.662, 10.913], [5.215, 2.526, 10.574], [7.229, 5.626, 8.14], [9.633, 0.619, 9.481], [3.16, 4.557, 2.373], [5.065, 4.65, 5.493], [6.559, 10.254, 0.518], [9.202, 8.251, 8.389], [2.459, 1.13, 4.488], [1.1, 0.156, 1.043], [2.355, 6.726, 4.851], [3.604, 10.958, 10.076], [8.105, 3.915, 0.001], [2.12, 3.472, 10.41], [8.084, 9.026, 3.559], [6.182, 8.158, 5.919], [10.283, 6.414, 2.601], [3.572, 1.831, 7.455], [0.519, 9.181, 4.118], [3.151, 9.668, 6.448], [6.494, 10.38, 8.348], [1.108, 9.388, 8.986], [2.283, 7.556, 0.834], [9.941, 3.596, 8.146], [9.67, 9.013, 0.777], [9.279, 10.979, 6.492], [10.103, 6.47, 5.66], [4.419, 7.907, 8.935], [6.824, 2.518, 7.982], [0.18, 3.473, 2.262], [4.47, 8.009, 3.128], [1.166, 3.86, 5.273], [7.273, 5.916, 2.808], [1.796, 6.153, 8.171], [10.409, 6.074, 10.435]], "O": [[0.238, 7.354, 8.929], [8.67, 6.744, 7.079], [3.976, 8.157, 5.16], [0.801, 7.643, 5.851], [3.618, 3.132, 9.077], [7.869, 10.559, 9.932], [8.916, 5.063, 9.378], [4.135, 3.896, 0.658], [7.987, 3.868, 6.921], [8.971, 7.757, 10.338], [0.214, 7.308, 0.927], [6.036, 6.771, 9.443], [5.827, 6.175, 6.638], [1.563, 10.45, 5.298], [6.424, 7.445, 3.874], [10.132, 1.555, 7.604], [2.294, 9.432, 10.88], [8.51, 7.57, 1.994], [7.754, 1.821, 3.959], [8.204, 10.377, 1.84], [2.586, 0.171, 2.611], [10.508, 4.476, 6.297], [2.1, 3.007, 3.439], [5.216, 9.528, 10.049], [6.946, 2.441, 1.034], [2.602, 8.186, 7.924], [0.641, 4.519, 9.238], [2.614, 10.918, 8.241], [3.12, 6.444, 9.985], [3.901, 5.504, 4.02], [7.831, 9.254, 7.14], [10.39, 2.635, 4.046], [10.835, 10.377, 10.55], [10.608, 1.673, 1.386], [6.344, 3.968, 9.497], [5.069, 1.561, 3.347], [4.093, 0.441, 5.774], [1.525, 4.561, 1.052], [2.49, 5.24, 6.426], [10.902, 10.014, 2.275], [4.073, 6.65, 1.52], [5.284, 2.812, 6.404], [5.203, 9.653, 2.093], [7.343, 0.826, 6.879], [10.371, 9.94, 7.97], [6.796, 5.256, 0.969], [4.923, 0.708, 0.536], [9.571, 10.523, 4.545], [0.785, 5.428, 3.756], [5.081, 9.199, 7.375], [8.631, 2.428, 9.592], [8.938, 5.398, 4.036], [6.445, 4.184, 3.838], [6.599, 9.906, 4.717], [9.774, 4.762, 1.176], [2.196, 8.019, 3.013], [2.204, 1.397, 10.835], [2.003, 2.256, 6.185], [9.873, 7.915, 4.128], [5.344, 1.119, 8.84]]}}, "run_times": ["melt and quench on the learned potential PET-MAD-S 1.6, 4 runs (100 atoms): 2,863 to 4,671 s each on 16 vCPUs (AMD EPYC, Intel Xeon).", "r²SCAN+rVV10 relaxation in VASP, 6 runs (100 atoms): 1,135 to 4,448 s each on 16 vCPUs (AMD EPYC, Intel Xeon).", "r²SCAN response to a field in VASP, 4 runs (100 atoms): 1,487 to 4,450 s each on 16 vCPUs (AMD EPYC, Intel Xeon).", "r²SCAN+rVV10 force constants in VASP, 4 runs (100 atoms): 1,401 to 2,184 s each on 16 vCPUs (AMD EPYC, Intel Xeon).", "r²SCAN+rVV10 elastic constants in VASP, 6 runs (100 atoms): 2,105 to 4,629 s each on 16 vCPUs (AMD EPYC, Intel Xeon).", "HSE06 levels in VASP, 4 runs (100 atoms): 299 to 553 s each on 16 vCPUs (AMD EPYC, Intel Xeon).", "r²SCAN optical spectrum in VASP, 4 runs (100 atoms): 1,416 to 2,645 s each on 16 vCPUs (AMD EPYC).", "melt and quench on the learned potential PET-MAD-S 1.6 (with VASP's single points, to correct its pressure), 2 runs (100 atoms): 4,121 to 4,779 s each on 16 vCPUs (AMD EPYC)."]}